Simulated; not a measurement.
{"title": "Solution and diffusion of N in amorphous Ti₃₅Si₂₂N₄₃", "host": "amorphous Ti₃₅Si₂₂N₄₃", "guest": "N", "method": "Plane-wave PAW DFT in VASP 6.6.1, as means over periodic cells of 100 to 120 atoms that learned potentials quenched. The learned potential PET-MAD-S 1.6 mapped the guest's sites and hops. r²SCAN chose among them, and relaxed the lowest site and the highest saddle. PBEsol and RPBE are single points on those structures, scaled to their own volumes of the host, and may themselves prefer others. The searches, relaxations and vibrations used 400 eV, the k-point (¼, ¼, ¼), Gaussian smearing of 0.15 eV and, for most elements, cheaper PAW files. The final single points used 500 eV, a shifted 2×2×2 mesh and smearing of 0.1 eV, extrapolated to none, with the files N_GW_new, Si, Ti_sv. Atoms were moved without spin. r²SCAN's final run was repeated from starting moments for the glass alone, and for another structure if that or a rough test of its own gained over 0.01 eV. The lower counts, and the other methods have no spin. r²SCAN favours moments, so a few μB in a cell needn't mean that the real glass is magnetic. The potential's own forces on the glass alone were subtracted from it, and we added weak springs against the glass's rearrangements, which it puts too low. Sites and tops were ranked by DFT's single points, less the potential's estimate of their further relaxation, and it also chose the steps of DFT's relaxations. The highest saddle was converged on DFT's forces, has a negative curvature along its mode, and was relaxed to both sides. The energies of the other sites and tops are r²SCAN's single points at structures that the potential relaxed, and so are too high, and can lie over the converged saddle. The chain's neighbours and jumps are all the potential's, and its sample of places is spread evenly over the potential's ranking.", "lab_check": "This sort of case hasn't been checked against measurements. For H in metallic glasses, the same calculation mostly gave barriers that were too high, by 30 to 80%, and too low a D.", "known_errors": "Six cells with H, O or F were repeated in r²SCAN in four ways: on a 3×3×3 mesh, at 600 eV with more exact PAW files, relaxed on the final settings, and in a second program (our DFT code). The activation energy of diffusion moved by at most 0.08 eV or 6%, and the solution energy by at most 0.03 eV or 14% for H, and 0.11 eV or 3% for O and F. The search can err by more. A harder map, from another seed, changed neither energy in three cells with H. In six with O or F it left the solution energy alone, and changed the activation energy by −7 to +3%, or once by −13% through a fall of the glass's own. In three with Cl it moved the solution energy by −0.9 to +0.2 eV (up to 70%), and the activation energy by −8 to +39%. Relaxing four more sites in DFT gave a lower total energy in 2 of 12 cells with O or F, by 8 and 24% of the activation energy, perhaps through falls of the glass's own. No other guest had these tests. They came before a further search, with the guest in each host atom's place, which a cell names if it had it. Between the cells of one glass, the activation energy of diffusion has a standard deviation of about 15%. The solution energy's is 0.06 eV for H in alloys and 0.2 eV in nitrides and carbides (of a typical 0.4 eV), 0.2 to 0.3 eV for N, O and F (about 10%), 0.3 to 0.4 eV for B, C and Cl (35 to 50%), and 0.2, 0.45 and 0.7 eV for He, S and Ar (about 20%). Br's is 0.7 eV, as large as its typical value. A smaller difference between two hosts may be chance.", "the_host": {"cells": "3 periodic cells with no surface, chosen from four or five for a low energy and no strong Bragg peak, though so small a cell can be partly ordered or demixed. Learned potentials quenched them from the melt (NEP89, under 1 GPa, at about 90 K/ps; PET-MAD-S 1.6 at about 200 K/ps), with springs to keep hot anions from pairing. The learned PET-MAD-S 1.6 annealed each briefly and kept whichever of 470 or more local disturbances, swaps of unlike atoms among them, lowered it, and r²SCAN relaxed it to about zero stress, in our DFT code, which also gave its density and modulus. Such a glass can still settle further, and a deposited film can be more porous, less pure or crystalline.", "atoms_in_a_cell": {"N": 50, "Si": 26, "Ti": 40}, "density_g_cm3": 4.0, "rough_bulk_modulus_GPa": 170.0, "N_within_2.2_Å_of_a_Si_by_cell": [2.0, 2.1, 1.8]}, "definitions": "The guest is one added, neutral atom in a cell of fixed size. No atom is taken out, so a slow reaction with the film could end lower. Its solution energy is that of the lowest site found, over the glass and one atom's share of N₂ gas, in the same method. The activation energy of permeation is that of the highest saddle on the lowest chain of hops found that repeats without end, in whichever direction is easiest, from the same zero, and can be negative. That of diffusion is the difference of the two. Both are for a dilute guest that has found the lowest site, with no pores, surfaces or other guests, and none of the three includes vibrations. A chain restores the glass once in each period, so any easier way that leaves it changed, as by trading places with its atoms, is missed. Sites at which the potential shows that the glass has had a fall of its own aren't used. Where DFT still finds that the glass's moves at the site or the saddle lower it without the guest, that energy counts from the lower glass. The guest's own damage can hide such a fall, and none is taken out of the total energies of the chain and the other places. Vibrations are the guest's own, harmonic, with the host held, and at the saddle the two highest count. All three can be real there, since the unstable mode also moves the host. A zero-point term is to be added to its energy. D can be off by several orders of magnitude, and by most when cold. It's the chain's mean squared jump times the quantum harmonic rate from the lowest site over the highest saddle, with no tunnelling, no other sites filled and no other saddles. Its mean over the cells is geometric. A partial volume comes from the rise in pressure and the host's rough bulk modulus, and so does the estimated change at a relaxed volume, which isn't included in any value. Neighbours are at most 15% farther than the nearest atom, or 28% once each distance is divided by the sum of the two covalent radii. atoms_near gives the x, y and z from the guest, in Å, of the atoms within 3.4 Å. Charges are Bader's.", "means_over_the_cells": {"solution_energy_eV": {"r²SCAN": -2.07, "PBEsol": -1.97, "RPBE": -1.38}, "activation_energy_of_permeation_eV": {"r²SCAN": 0.46, "PBEsol": 0.29, "RPBE": 0.87}, "activation_energy_of_diffusion_eV": {"r²SCAN": 2.53, "PBEsol": 2.26, "RPBE": 2.25}, "zero-point_terms_eV": {"r²SCAN": {"solution_energy": 0.04, "activation_energy_of_permeation": 0.0, "activation_energy_of_diffusion": -0.04}}, "log10_of_D_in_m²_per_s": {"25 °C": {"r²SCAN": -49.0, "PBEsol": -44.4, "RPBE": -44.3, "spread": 4.7}, "100 °C": {"r²SCAN": -40.5, "PBEsol": -36.8, "RPBE": -36.7, "spread": 3.8}, "400 °C": {"r²SCAN": -25.3, "PBEsol": -23.3, "RPBE": -23.2, "spread": 2.1}}, "log10_of_the_ideal_gas's_pressure_in_bar_that_half_fills_the_lowest_site": {"25 °C": {"r²SCAN": -60.3, "PBEsol": -56.9, "RPBE": -37.1, "spread": 23.2}, "100 °C": {"r²SCAN": -46.3, "PBEsol": -43.6, "RPBE": -27.8, "spread": 18.5}, "400 °C": {"r²SCAN": -21.6, "PBEsol": -20.1, "RPBE": -11.3, "spread": 10.3}}}, "methods_agree_on_the_sign_of": {"solution_energy": true, "activation_energy_of_permeation": true}, "methods'_spread_as_a_%_of_the_activation_energy_of_diffusion": 11, "by_cell": {"cell 1": {"search": "On the potential, 220 starts, 100 shakes of the lower sites and 369 rough paths gave sites at 156 places over 1 Å apart, and 31 saddles. No saddles were found to join 5 of the paths that were refined, which count by their highest points.", "solution_energy_eV": {"r²SCAN": -2.0, "PBEsol": -2.0, "RPBE": -1.32}, "activation_energy_of_permeation_eV": {"r²SCAN": 1.23, "PBEsol": 0.96, "RPBE": 1.52}, "activation_energy_of_diffusion_eV": {"r²SCAN": 3.24, "PBEsol": 2.95, "RPBE": 2.84}, "r²SCAN": {"lowest_site": {"neighbours_Å": "Si 1.75, Si 1.76, Si 1.77, Ti 2.26", "charge_e": -2.32, "cell's_moment_μB": {"with_the_guest": 0.0, "glass_alone": 2.04}, "wavenumbers_per_cm": "494, 748, 781", "partial_volume_Å³": 5.2, "estimated_change_at_a_relaxed_volume_eV": -0.02, "host's_largest_move_Å": "N 2.17", "without_the_guest": "the glass relaxes to another state, at +0.17 eV on the searches' settings", "atoms_near": "Si -0.87 -1.38 -0.62; Si 1.39 0.38 -1.01; Si -1.03 1.38 0.40; Ti 1.16 -0.03 1.93; N 2.55 0.36 0.31; N -1.27 2.07 -1.15; N 0.38 -2.61 -0.69; N 1.46 2.04 -1.54; N 2.02 -0.63 -2.25; N 1.34 -1.98 2.24; Si 0.67 2.75 1.71; Ti -0.53 -2.69 1.89; Si -1.34 -1.06 -2.88"}, "highest_saddle": {"neighbours_Å": "Si 1.71, Ti 1.92, Ti 2.15", "charge_e": -1.97, "cell's_moment_μB": {"with_the_guest": 0.0, "glass_alone": 2.04}, "wavenumbers_per_cm": "278i, 389, 848", "partial_volume_Å³": 7.8, "estimated_change_at_a_relaxed_volume_eV": -0.03, "host's_largest_move_Å": "Ti 0.56", "without_the_guest": "the glass relaxes back", "atoms_near": "Si -0.97 1.05 0.95; Ti 0.36 -1.07 -1.55; Si -1.33 -1.31 0.96; Ti 1.90 -0.60 0.83; Si 1.77 1.02 -1.05; Ti -1.22 1.52 -1.62; N 1.33 -2.35 -0.44; N -1.93 -0.70 -1.97; Si 1.40 1.49 2.33; Ti -3.23 -0.05 -0.35; Ti 0.12 -0.60 3.30; Si -0.81 3.26 0.30"}, "total_energies_over_the_lowest_site's_on_the_searches'_settings_eV": {"an_even_sample_of_the_places": [["2 Si, 2 Ti", 1.08], ["2 Si, 2 Ti", 2.02], ["1 Si, 2 Ti", 2.58], ["1 N, 4 Ti", 3.04], ["1 N, 3 Ti", 3.37], ["1 N, 4 Ti", 4.03], ["1 Si, 3 Ti", 3.93], ["1 N, 2 Si", 4.32], ["1 N, 1 Si, 3 Ti", 4.71], ["1 N, 1 Si, 2 Ti", 5.38]], "one_period_of_the_chain": [{"from": "2 Si, 3 Ti", "site_eV": 1.77, "jump_Å": 1.9, "through": "1 Si, 2 Ti", "converged_saddle_eV": 3.21}, {"from": "2 Si, 3 Ti", "site_eV": 1.65, "jump_Å": 1.1, "through": "2 Si, 2 Ti", "top_eV": 1.82}, {"from": "3 Si, 2 Ti", "site_eV": 1.46, "jump_Å": 2.0, "through": "3 Si", "top_eV": 2.56}, {"from": "3 Si, 1 Ti", "site_eV": 2.56, "jump_Å": 1.0, "through": "3 Si, 2 Ti", "top_eV": 2.53}, {"from": "2 Si, 2 Ti", "site_eV": 1.54, "jump_Å": 1.2, "through": "1 Si, 2 Ti", "top_eV": 2.05}, {"from": "2 Si, 2 Ti", "site_eV": 1.64, "jump_Å": 1.2, "through": "2 Si, 3 Ti", "top_eV": 2.38}, {"from": "3 Si, 2 Ti", "site_eV": 2.21, "jump_Å": 1.5, "through": "2 Si, 1 Ti", "top_eV": 2.83}, {"from": "2 Si, 2 Ti", "site_eV": 2.63, "jump_Å": 0.2, "through": "2 Si, 2 Ti", "top_eV": 2.69}, {"from": "2 Si, 3 Ti", "site_eV": 2.1, "jump_Å": 0.7, "saddle": "none on the potential"}, {"from": "1 Si, 3 Ti", "site_eV": 1.76, "jump_Å": 1.5, "through": "1 Si, 2 Ti", "top_eV": 2.56}, {"from": "2 Si, 2 Ti", "site_eV": 1.71, "jump_Å": 0.9, "through": "1 Si, 2 Ti", "top_eV": 2.47}, {"from": "2 Si, 2 Ti", "site_eV": 2.4, "jump_Å": 1.5, "through": "1 Si, 2 Ti", "top_eV": 3.3}, {"from": "1 Si, 3 Ti", "site_eV": 2.63, "jump_Å": 0.6, "through": "1 Si, 3 Ti", "top_eV": 3.11}, {"from": "1 Si, 4 Ti", "site_eV": 3.14, "jump_Å": 1.1, "through": "1 Si, 4 Ti", "top_eV": 3.19}]}}}, "cell 2": {"search": "On the potential, 220 starts, 100 shakes of the lower sites and 414 rough paths gave sites at 149 places over 1 Å apart, and 34 saddles. No saddles were found to join 16 of the paths that were refined, which count by their highest points.", "solution_energy_eV": {"r²SCAN": -1.67, "PBEsol": -1.55, "RPBE": -1.05}, "activation_energy_of_permeation_eV": {"r²SCAN": 0.22, "PBEsol": 0.07, "RPBE": 0.67}, "activation_energy_of_diffusion_eV": {"r²SCAN": 1.89, "PBEsol": 1.63, "RPBE": 1.72}, "r²SCAN": {"lowest_site": {"neighbours_Å": "Si 1.69, Ti 1.98, Ti 2.04, Ti 2.11", "charge_e": -1.87, "cell's_moment_μB": {"with_the_guest": 1.17, "glass_alone": 1.87}, "wavenumbers_per_cm": "465, 523, 857", "partial_volume_Å³": 7.4, "estimated_change_at_a_relaxed_volume_eV": -0.03, "host's_largest_move_Å": "Ti 0.41", "without_the_guest": "the glass relaxes back", "atoms_near": "Si -1.62 -0.48 0.07; Ti 1.21 -0.97 1.22; Ti 0.89 -0.69 -1.70; Ti 1.31 1.65 0.04; N 2.43 -0.59 -0.44; N -1.77 -1.23 -1.51; N 0.97 1.14 2.18; N -0.07 0.98 -2.57; N -0.46 2.72 -0.22; N -2.73 0.79 0.51; Si -0.84 2.29 -1.87"}, "highest_saddle": {"neighbours_Å": "Si 1.81, Ti 1.93, Ti 1.95, Si 1.98", "charge_e": -1.99, "cell's_moment_μB": {"with_the_guest": 3.13, "glass_alone": 1.87}, "wavenumbers_per_cm": "45, 556, 690", "partial_volume_Å³": 6.4, "estimated_change_at_a_relaxed_volume_eV": -0.02, "host's_largest_move_Å": "N 1.12", "without_the_guest": "the glass relaxes back", "atoms_near": "Si 0.53 1.66 0.46; Ti -0.54 0.15 -1.85; Ti -0.63 -0.57 1.76; Si 1.87 -0.48 0.47; N 1.43 1.00 -2.25; N -2.38 -0.37 -1.56; N -0.14 -2.47 1.58; Ti -2.83 1.09 -0.25; N 0.00 -1.52 -2.67; Ti 2.04 -0.91 -2.13; N -1.19 2.02 -2.34; Si -1.44 2.71 1.28"}, "total_energies_over_the_lowest_site's_on_the_searches'_settings_eV": {"an_even_sample_of_the_places": [["4 Ti", 0.43], ["1 Si, 3 Ti", 1.26], ["1 Si, 5 Ti", 1.5], ["1 Si, 4 Ti", 2.08], ["1 N, 5 Ti", 2.43], ["1 N, 2 Si, 1 Ti", 2.86], ["1 N, 3 Ti", 3.17], ["1 N, 3 Ti", 3.12], ["1 N, 1 Si, 3 Ti", 3.6], ["1 N, 2 Si, 2 Ti", 4.03]], "one_period_of_the_chain": [{"from": "2 Si, 3 Ti", "site_eV": 1.31, "jump_Å": 3.2, "through": "2 Si, 2 Ti", "converged_saddle_eV": 1.89}, {"from": "1 Si, 4 Ti", "site_eV": 0.69, "jump_Å": 1.6, "through": "1 Si, 3 Ti", "top_eV": 1.76}, {"from": "1 Si, 4 Ti", "site_eV": 1.58, "jump_Å": 1.9, "through": "1 Si, 4 Ti", "rough_path's_top_eV": 1.62}, {"from": "2 Si, 3 Ti", "site_eV": 1.26, "jump_Å": 2.0, "through": "2 Si, 2 Ti", "top_eV": 1.77}, {"from": "1 Si, 3 Ti", "site_eV": 1.16, "jump_Å": 2.1, "through": "4 Ti", "top_eV": 1.5}, {"from": "1 Si, 3 Ti", "site_eV": 1.21, "jump_Å": 2.2, "through": "1 Si, 2 Ti", "top_eV": 1.74}, {"from": "2 Si, 4 Ti", "site_eV": 0.82, "jump_Å": 0.2, "through": "2 Si, 4 Ti", "top_eV": 1.97}, {"from": "2 Si, 3 Ti", "site_eV": 1.13, "jump_Å": 2.3, "through": "2 Si, 2 Ti", "converged_saddle_eV": 1.78}, {"from": "2 Si, 2 Ti", "site_eV": 0.53, "jump_Å": 0.0, "through": "2 Si, 3 Ti", "top_eV": 1.05}, {"from": "2 Si, 3 Ti", "site_eV": 0.89, "jump_Å": 1.6, "through": "1 Si, 3 Ti", "top_eV": 1.85}, {"from": "3 Si, 1 Ti", "site_eV": 1.55, "jump_Å": 0.7, "through": "2 Si, 1 Ti", "top_eV": 1.76}, {"from": "2 Si, 2 Ti", "site_eV": 1.68, "jump_Å": 0.3, "through": "2 Si, 2 Ti", "top_eV": 1.72}, {"from": "3 Si, 2 Ti", "site_eV": 1.68, "jump_Å": 1.1, "through": "3 Si, 3 Ti", "top_eV": 1.91}, {"from": "2 Si, 3 Ti", "site_eV": 1.78, "jump_Å": 0.2, "through": "2 Si, 3 Ti", "top_eV": 1.82}, {"from": "2 Si, 3 Ti", "site_eV": 1.63, "jump_Å": 1.2, "through": "2 Si, 2 Ti", "top_eV": 2.14}, {"from": "3 Si, 2 Ti", "site_eV": 1.87, "jump_Å": 0.1, "saddle": "none on the potential"}, {"from": "3 Si, 2 Ti", "site_eV": 1.85, "jump_Å": 0.2, "through": "3 Si, 2 Ti", "top_eV": 1.94}, {"from": "2 Si, 2 Ti", "site_eV": 1.49, "jump_Å": 2.7, "through": "1 Si, 3 Ti", "rough_path's_top_eV": 1.92}, {"from": "1 Si, 3 Ti", "site_eV": 1.29, "jump_Å": 0.8, "through": "1 Si, 2 Ti", "top_eV": 1.35}, {"from": "2 Si, 3 Ti", "site_eV": 1.01, "jump_Å": 3.7, "through": "2 Si, 3 Ti", "converged_saddle_eV": 1.71}, {"from": "1 Si, 3 Ti", "site_eV": 1.34, "jump_Å": 1.2, "through": "2 Si, 2 Ti", "top_eV": 1.49}]}}}, "cell 3": {"search": "On the potential, 220 starts, 100 shakes of the lower sites and 531 rough paths gave sites at 150 places over 1 Å apart, and 54 saddles. No saddles were found to join 19 of the paths that were refined, which count by their highest points.", "solution_energy_eV": {"r²SCAN": -2.53, "PBEsol": -2.35, "RPBE": -1.77}, "activation_energy_of_permeation_eV": {"r²SCAN": -0.06, "PBEsol": -0.14, "RPBE": 0.42}, "activation_energy_of_diffusion_eV": {"r²SCAN": 2.46, "PBEsol": 2.2, "RPBE": 2.2}, "r²SCAN": {"lowest_site": {"neighbours_Å": "Si 1.73, Ti 2.03, Ti 2.06, Ti 2.28, Ti 2.31", "charge_e": -1.94, "cell's_moment_μB": {"with_the_guest": 0.0, "glass_alone": 0.0}, "wavenumbers_per_cm": "402, 470, 795", "partial_volume_Å³": 5.4, "estimated_change_at_a_relaxed_volume_eV": -0.01, "host's_largest_move_Å": "Si 0.83", "without_the_guest": "the glass relaxes to another state, at -0.01 eV on the searches' settings", "atoms_near": "Si -1.43 -0.95 -0.11; Ti 1.82 0.59 -0.69; Ti 0.61 -0.52 1.89; Ti -0.21 2.17 0.70; Ti 1.11 -2.00 -0.29; N -0.87 -2.43 -0.86; N -2.55 0.00 -0.98; N 2.55 -0.19 0.98; N 1.76 -1.01 -2.17; N 0.41 1.46 2.58; N 1.73 2.45 -0.01; Si -2.48 1.69 -0.66; N -2.22 1.94 1.04; N -1.18 2.68 -1.15; N 1.09 -2.42 1.73; Si 0.75 -0.02 -3.23; N 0.84 1.67 -2.81"}, "highest_saddle": {"neighbours_Å": "Si 1.74, Ti 2.12, Ti 2.19, Ti 2.26, Ti 2.46", "charge_e": -1.89, "cell's_moment_μB": {"with_the_guest": 0.0, "glass_alone": 0.0}, "wavenumbers_per_cm": "157, 386, 710", "partial_volume_Å³": 2.5, "estimated_change_at_a_relaxed_volume_eV": 0.0, "host's_largest_move_Å": "N 0.62", "without_the_guest": "the glass relaxes to another state, at +0.04 eV on the searches' settings", "atoms_near": "Si 1.54 -0.67 0.48; Ti -1.98 -0.76 0.14; Ti 1.01 1.89 -0.42; Ti -0.57 0.58 2.11; Ti -0.44 0.29 -2.40; N -1.97 1.16 0.98; Si 2.06 0.03 -1.76; Ti 0.56 -2.20 -1.66; N -1.24 -1.48 2.06; N -0.44 2.30 -1.73; N -2.38 0.06 -1.80; Ti -2.29 1.92 -0.96; Ti 0.23 -2.89 1.40"}, "total_energies_over_the_lowest_site's_on_the_searches'_settings_eV": {"an_even_sample_of_the_places": [["1 Si, 3 Ti", 0.87], ["2 Si, 1 Ti", 2.12], ["2 Si, 1 Ti", 2.01], ["1 Si, 4 Ti", 2.67], ["2 Si, 1 Ti", 3.64], ["1 N, 1 Si, 2 Ti", 3.74], ["1 N, 3 Ti", 3.93], ["1 N, 3 Ti", 4.36], ["1 N, 1 Si, 2 Ti", 4.68], ["1 N, 1 Si, 2 Ti", 5.79]], "one_period_of_the_chain": [{"from": "1 Si, 3 Ti", "site_eV": 1.84, "jump_Å": 1.7, "through": "1 Si, 4 Ti", "converged_saddle_eV": 2.41}, {"from": "1 Si, 3 Ti", "site_eV": 2.56, "jump_Å": 1.6, "through": "1 Si, 3 Ti", "top_eV": 2.66}, {"from": "1 Si, 3 Ti", "site_eV": 1.92, "jump_Å": 1.9, "through": "1 Si, 2 Ti", "converged_saddle_eV": 2.14}, {"from": "2 Si, 2 Ti", "site_eV": 2.02, "jump_Å": 0.8, "through": "1 Si, 2 Ti", "top_eV": 2.47}, {"from": "1 Si, 2 Ti", "site_eV": 2.21, "jump_Å": 1.3, "through": "1 Si, 1 Ti", "top_eV": 2.58}, {"from": "2 Si, 1 Ti", "site_eV": 2.19, "jump_Å": 0.5, "through": "2 Si, 1 Ti", "top_eV": 2.4}, {"from": "3 Si, 1 Ti", "site_eV": 2.09, "jump_Å": 0.2, "through": "3 Si, 1 Ti", "top_eV": 2.12}, {"from": "3 Si, 1 Ti", "site_eV": 2.02, "jump_Å": 1.5, "saddle": "none on the potential"}, {"from": "2 Si, 1 Ti", "site_eV": 1.49, "jump_Å": 1.8, "through": "1 Si, 2 Ti", "top_eV": 2.42}, {"from": "1 Si, 3 Ti", "site_eV": 1.33, "jump_Å": 0.5, "through": "1 Si, 3 Ti", "top_eV": 1.34}, {"from": "1 Si, 3 Ti", "site_eV": 1.12, "jump_Å": 1.5, "through": "2 Si, 2 Ti", "top_eV": 1.92}, {"from": "1 Si, 2 Ti", "site_eV": 1.72, "jump_Å": 1.7, "through": "1 Si, 1 Ti", "top_eV": 2.52}, {"from": "1 Si, 3 Ti", "site_eV": 1.6, "jump_Å": 0.0, "through": "1 Si, 3 Ti", "top_eV": 1.51}, {"from": "1 Si, 3 Ti", "site_eV": 1.47, "jump_Å": 0.1, "through": "1 Si, 3 Ti", "top_eV": 1.61}, {"from": "1 Si, 3 Ti", "site_eV": 1.35, "jump_Å": 1.5, "through": "1 Si, 3 Ti", "top_eV": 2.46}, {"from": "1 Si, 3 Ti", "site_eV": 1.44, "jump_Å": 2.5, "through": "1 Si, 2 Ti", "rough_path's_top_eV": 1.91}, {"from": "1 Si, 2 Ti", "site_eV": 1.08, "jump_Å": 1.0, "through": "1 Si, 2 Ti", "top_eV": 1.08}, {"from": "1 Si, 3 Ti", "site_eV": 0.8, "jump_Å": 0.1, "through": "1 Si, 3 Ti", "top_eV": 1.14}, {"from": "1 Si, 3 Ti", "site_eV": 1.06, "jump_Å": 1.2, "through": "1 Si, 2 Ti", "rough_path's_top_eV": 1.87}, {"from": "1 Si, 3 Ti", "site_eV": 1.7, "jump_Å": 2.2, "through": "2 Ti", "rough_path's_top_eV": 2.42}, {"from": "4 Ti", "site_eV": 1.95, "jump_Å": 0.2, "saddle": "none on the potential"}, {"from": "4 Ti", "site_eV": 1.46, "jump_Å": 1.4, "through": "3 Ti", "top_eV": 2.45}, {"from": "1 Si, 3 Ti", "site_eV": 2.02, "jump_Å": 0.5, "through": "1 Si, 4 Ti", "top_eV": 2.12}, {"from": "1 Si, 4 Ti", "site_eV": 1.95, "jump_Å": 1.8, "through": "1 Si, 4 Ti", "rough_path's_top_eV": 2.03}, {"from": "1 Si, 3 Ti", "site_eV": 1.78, "jump_Å": 0.5, "saddle": "none on the potential"}]}}}}, "doubts": ["The chain is one on which the added N atom itself travels. Trading places with the host's own N wasn't searched, and may be easier.", "Some of these results are doubtful; see the notes after them."], "notes_on_the_results": {"doubts": ["In cell 1, at the lowest site one of the host's N atoms has moved 2.2 Å, to another place. The search can miss lower sites of that sort, and the way to this one wasn't calculated."]}, "run_times": ["r²SCAN relaxation of the glass alone, in VASP, 3 runs (116 atoms): 669 to 1,014 s each on 16 vCPUs (AMD EPYC, Intel Xeon).", "a map of the guest's sites and hops on the learned potential PET-MAD-S 1.6, 3 runs (117 atoms): 3,174 to 4,750 s each on 32 vCPUs (AMD EPYC).", "r²SCAN single points, relaxations and vibrations at the guest's sites, in VASP, 3 runs (117 atoms): 2,545 to 3,593 s each on 32 vCPUs (AMD EPYC).", "final r²SCAN single point without spin, in VASP, 9 runs (116 to 117 atoms): 677 to 1,887 s each on 32 vCPUs (AMD EPYC, Intel Xeon).", "final r²SCAN single point with spin, in VASP, 7 runs (116 to 117 atoms): 2,366 to 4,265 s each on 32 vCPUs (AMD EPYC, Intel Xeon).", "r²SCAN single points with and without spin, in VASP, 6 runs (117 atoms): 712 to 1,063 s each on 16 vCPUs (AMD EPYC, Intel Xeon).", "final PBEsol single point without spin, in VASP, 9 runs (116 to 117 atoms): 246 to 465 s each on 32 vCPUs (AMD EPYC, Intel Xeon).", "final RPBE single point without spin, in VASP, 9 runs (116 to 117 atoms): 372 to 721 s each on 32 vCPUs (AMD EPYC, Intel Xeon).", "r²SCAN relaxation of the glass with its guest taken out, in VASP, 9 runs (116 atoms): 519 to 1,808 s each on 16 vCPUs (AMD EPYC, Intel Xeon).", "r²SCAN single points, saddles and vibrations along the guest's chains of hops, in VASP, 3 runs (117 atoms): 5,722 to 27,259 s each on 32 vCPUs (AMD EPYC, Intel Xeon).", "r²SCAN single points of the guest's gas or crystal, in VASP (2 atoms): 238 s on 16 vCPUs (Intel Xeon).", "PBEsol single points of the guest's gas or crystal, in VASP (2 atoms): 214 s on 16 vCPUs (AMD EPYC).", "RPBE single points of the guest's gas or crystal, in VASP (2 atoms): 328 s on 16 vCPUs (AMD EPYC)."]}